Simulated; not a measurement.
{"material": "amorphous C₃₈Si₃₈H₂₄ at 2.109 g/cm³", "nominal_atomic_percent": {"C": 38.0, "H": 24.0, "Si": 38.0}, "how_its_cells_were_made": "Learned potentials (NEPs) cooled 6 melts of about 120 atoms (starting temperature 3400 to 3600 K) at 7.4 to 32 K/ps, at the stated density. Of several coolings of each, the amorphous one of lowest energy was annealed by the learned potential PET-MAD. The amorphous ones were 5 from the NEP fitted to PBEsol. VASP, in r²SCAN+rVV10 without spin, then relaxed each glass's atoms at 0 K. Springs hindered gas molecules from forming while it was hot. The density is an input. So fast a quench leaves far more dangling bonds than a real film has, and the composition may really crystallise or unmix.", "remarks": ["Some of these results are doubtful; see the notes after them."], "cell": "Number 4 of 5. One cell's values scatter about the glass's.", "atoms_in_the_cell": {"C": 46, "H": 30, "Si": 46}, "structure": {"method": "A learned potential's quench, last relaxed in r²SCAN+rVV10 by our DFT code.", "cubic_cell_side_angstrom": 11.386, "positions_angstrom": {"C": [[8.1, 3.87, 8.59], [4.81, 7.97, 7.33], [0.01, 6.97, 3.43], [0.85, 9.82, 6.66], [8.94, 6.1, 1.86], [9.05, 11.3, 1.39], [0.22, 0.99, 2.8], [10.67, 7.69, 6.33], [0.31, 5.91, 0.3], [1.02, 5.02, 6.08], [5.08, 2.93, 2.49], [6.03, 6.27, 9.56], [8.31, 0.81, 7.1], [0.83, 4.06, 3.08], [7.2, 4.28, 0.44], [10.15, 8.56, 0.88], [2.44, 7.46, 5.54], [7.59, 8.98, 10.7], [8.97, 6.27, 10.1], [3.56, 2.84, 2.27], [3.86, 4.68, 4.72], [10.1, 9.76, 3.88], [8.16, 0.88, 10.19], [5.73, 6.96, 1.17], [7.12, 6.01, 6.52], [7.92, 8.35, 7.73], [8.42, 7.43, 4.6], [8.59, 1.03, 3.88], [1.4, 7.2, 8.52], [11.35, 4.3, 9.11], [3.29, 6.88, 10.73], [6.92, 9.86, 5.4], [9.67, 4.73, 4.6], [6.98, 3.15, 5.29], [11.3, 11.31, 10.84], [3.97, 10.15, 6.12], [7.45, 8.96, 2.43], [3.17, 5.23, 7.96], [1.32, 2.95, 0.32], [6.77, 5.16, 3.48], [10.11, 2.84, 0.65], [4.22, 4.45, 11.31], [10.43, 8.87, 9.25], [5.24, 7.59, 4.21], [6.11, 10.62, 8.37], [2.88, 6.02, 2.46]], "H": [[4.65, 9.34, 2.14], [3.1, 1.91, 2.62], [11.36, 3.31, 8.64], [1.15, 8.51, 10.99], [3.46, 9.91, 8.94], [2.13, 9.87, 4.2], [0.97, 10.84, 7.05], [0.86, 0.26, 2.28], [7.53, 1.45, 10.9], [0.7, 1.15, 3.78], [7.88, 7.93, 2.32], [9.73, 5.78, 7.5], [5.86, 11.05, 11.08], [5.45, 1.91, 2.6], [9.56, 10.13, 6.44], [11.32, 2.58, 5.26], [9.33, 4.96, 5.62], [2.75, 2.86, 6.48], [6.42, 0.44, 2.15], [0.28, 0.18, 9.84], [5.54, 2.05, 11.39], [0.69, 0.25, 0.16], [9.4, 0.69, 7.1], [6.52, 10.79, 4.96], [5.6, 3.94, 7.49], [4.04, 11.17, 5.73], [3.63, 7.9, 10.49], [0.96, 9.35, 2.33], [5.83, 0.28, 8.21], [6.34, 1.99, 8.56]], "Si": [[2.72, 4.24, 3.21], [7.5, 10.23, 7.16], [8.45, 3.24, 1.47], [5.62, 3.39, 0.67], [2.96, 3.31, 0.58], [3.62, 6.57, 4.23], [4.52, 9.74, 7.9], [5.55, 3.91, 4.08], [6.8, 6.53, 4.71], [9.73, 0.92, 11.35], [10.66, 9.48, 5.66], [9.63, 5.02, 8.79], [9.95, 0.08, 3.1], [0.06, 4.05, 11.02], [2.34, 9.37, 5.59], [6.92, 10.69, 10.09], [6.4, 7.54, 10.93], [11.38, 4.0, 4.81], [8.19, 3.89, 3.83], [0.66, 6.8, 5.32], [5.26, 8.86, 5.59], [8.8, 8.12, 9.38], [6.96, 4.22, 6.95], [0.28, 2.63, 1.83], [7.18, 5.69, 1.74], [7.83, 1.92, 8.63], [1.45, 7.03, 10.46], [7.78, 1.06, 2.19], [5.7, 8.33, 2.48], [0.93, 5.84, 2.22], [6.39, 7.13, 7.84], [9.59, 6.34, 3.57], [7.46, 5.05, 10.1], [8.79, 7.25, 6.41], [1.18, 5.35, 8.01], [4.18, 5.53, 9.68], [8.51, 9.53, 1.01], [10.96, 9.46, 10.82], [3.07, 7.08, 7.36], [0.13, 8.43, 7.86], [3.99, 6.13, 0.92], [7.91, 1.56, 5.41], [2.88, 4.34, 6.29], [8.22, 9.17, 4.12], [11.05, 8.67, 2.63], [9.91, 6.66, 0.42]]}}, "density": {"method": "It's an input.", "g_per_cm3": 2.11}, "pressure": {"method": "The static pressure at that density, in r²SCAN+rVV10 by our DFT code.", "known_error": "It was within 1.5 GPa of VASP's in 19 films. It depends on the quench, and isn't a prediction of a deposited film's stress.", "gpa": -6.4}, "thermal_conductivity": {"method": "Calculated by the harmonic theory of Allen and Feldman, in r²SCAN+rVV10 without spin, by our plane-wave PAW DFT code. That relaxed the cell's atoms again at its volume, to 0.003 eV/Å, and found its force constants by perturbation theory, at 500 eV and the k-point (¼, ¼, ¼). They were interpolated to 4×4×4 wavevectors, with the long-ranged forces of the Born charges. A mode's diffusivity sums its couplings to the others by the heat flux, and we gave that sum's delta function a Gaussian's standard deviation of 1.7 meV, which is four spacings of the lower half of the modes. The modes have Bose–Einstein statistics, and the structure is frozen at every temperature. Anharmonicity, the long free paths of sound waves, any electrons' heat and a film's interfaces are left out.", "known_error": "It failed its check, and can read far too low. For 17 films of silicon nitride, silicon and carbon at room temperature, it gave a median 0.7 of the measured value, and 0.4 to 1.0 for eight in ten. It told them apart no better than one constant does. Hydrogenated silicon came out at a third of the measured value, and a bulk diamond-like carbon at under a tenth. Three carbon films read 0.8 to 1.5 at room temperature, and 0.4 to 0.9 at 100 K.", "cautions": ["Some of these results are doubtful; see the notes after them."], "at_300_k_w_per_m_k": 0.89, "along_x_y_and_z_at_300_k_w_per_m_k": [0.944, 0.59, 1.14], "by_temperature_w_per_m_k": {"100 K": 0.377, "150 K": 0.575, "200 K": 0.717, "250 K": 0.817, "300 K": 0.89, "400 K": 0.984, "500 K": 1.04, "600 K": 1.07}, "notes_on_the_results": {"cautions": ["In this cell, halving or doubling the Gaussian changes the value at 100 K by 20%."]}}, "dielectric_response": {"method": "Perturbation theory in r²SCAN+rVV10 by our DFT code, on a shifted 2×2×2 mesh, with the ions' part from the harmonic modes at Γ. One soft mode can dominate that part in a cell.", "known_error": "These weren't checked against measurements, and defect levels in a quenched cell's gap can inflate them. In 16 cells the electronic constant was a median 7% above that of a method in VASP, and the static one 11%.", "electronic_dielectric_constant": 5.43, "static_dielectric_constant": 8.09, "mean_born_charges_e": {"C": -2.18, "H": -0.27, "Si": 2.36}}, "notes_on_the_results": {"remarks": ["1 of the 6 melts ended with crystallites or stacked layers, and is left out."]}, "run_times": ["r²SCAN+rVV10 relaxation, perturbation theory with a field and Allen–Feldman sums in our DFT code (122 atoms): 835 s on 16 vCPUs (AMD EPYC)."]}